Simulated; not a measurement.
{"what": "The least recoil energy that knocks F off a surface, as in sputtering and in the ion step of plasma atomic layer etching", "surface": "bare Al(100), then modified (added F: 1 in the cell, or 0.8 per nm²)", "kick": "It's given to the F atom, along the outward normal.", "series": "Other records change the material, its ending, the modifier, its coverage, the kicked atoms or the angle.", "method": "Born–Oppenheimer molecular dynamics in plane-wave PAW DFT, with r²SCAN in VASP, a cutoff of 400 eV and no dipole correction. It has a shifted 2×2 mesh, Gaussian smearing of 0.2 eV, whose free energy it follows, and the PAW files Al and F.", "search": "The kicked atoms are given one common velocity, and the rest start still, at 0 K. Velocity Verlet moves them on VASP's forces, with no thermostat and a time step that keeps each move under about 0.1 Å. As bonds stretch, the electrons are solved again from spin-polarised starts, and a lower state is taken. A trial near the threshold then goes back to about where that state became the lower. The energy that it still gains is added to the outward motion of the kicked atoms and their ligands. A trial ends once the leading atom has turned back, or has come clear, with whatever it carries, by 2.5 Å more than the covalent radii's sum and at least 4 Å, or by 0.8 Å less once it's over the whole slab and pulled by under 0.2 eV/Å. One that does neither in 1.6 ps or 700 steps, or that nears the slab's next image, counts as not leaving. One that is clear counts as leaving if it has energy to spare. That is its kinetic energy along the normal, less the binding that remains and the numerical drift of the total energy, of which a hot molecule, or one with atoms that weren't kicked, is charged only its rise's share. The binding comes from the slab and the fragment calculated apart, each neutral and as it stands. Kicks are tried until one that takes it off and one that doesn't lie within 6%. That assumes that a stronger kick never does less, which can fail where the atom runs into others or can take them with it. Where that seemed likely, a weaker kick was tried too.", "limits": "This is one site and one direction, and counts only the first flight. What leaves is taken to be neutral, and the electrons stay in their lowest state that was found. Their total spin is free to change, which a real flight may be too quick for, and would then cost more. There are no vibrations, which would spread the threshold, and no spin–orbit coupling, which would lower it for a heavy open-shell atom. It isn't the ion energy at which sputtering begins, since an ion passes on only part of its energy, and that has to be turned outwards.", "check_against_measurements": "Three thresholds in r²SCAN were checked against electron-beam damage. A threshold's largest part is the energy to free an atom, which was checked by 24 elements' cohesive energies, without zero-point or spin–orbit terms. In r²SCAN those are a mean of 0.36 eV (6%) off, and the differences between elements 0.51 eV (25%), of which 94% have the right sign. The three thresholds meet the marks that were set beforehand, but those differences miss theirs, of 20%, so a comparison between elemental solids is rough. Its bonds to other elements weren't checked.", "slab": "Al₈₀F, over 127 Å². The slab was cut from the bulk crystal, with 5 atomic layers. The lowest 2 are held at the bulk's places. The modified layer is the lowest, in r²SCAN+rVV10 in our DFT code, of those that learned potentials proposed after 5,553 trial structures. A plasma leaves a layer that is less ordered, and often thicker. Its lattice is r²SCAN+rVV10's, from our DFT code. Its free atoms were relaxed in r²SCAN in VASP, to a largest force of 0.03 eV/Å.", "threshold_in_r²SCAN": {"eV": 5.77, "between_eV": [5.567, 5.873], "found": "where the spare energy vanishes, by interpolation", "the_F_leaves_just_above_it_as": "F", "ratio_to_the_frozen_removal_energy": 1.1}, "doubts": ["Some of these results are doubtful; see the notes after them."], "the_kicked_atoms": {"about": "In r²SCAN, before the kick. Bonds are judged by distance, up to 1.25 times the covalent radii's sum, but none is counted between a compound's cations, and only one for an H on a non-metal. Bader's charges scatter by about 0.1 e between like atoms.", "kicked_mass_Da": 19.0, "depth_of_the_F_under_the_highest_atom_Å": 0.0, "bonds_to_the_rest_Å": {"F–Al": [1.86, 1.87]}, "Bader_charges_e": {"the_kicked_F": -0.98, "mean_of_the_atoms_that_hold_it": {"Al": 0.55}}}, "frozen_removal_energy": {"about": "The energy to take the kicked atoms far away with every atom frozen, theirs and the slab's, as single points on the r²SCAN structure. The slab and the free atoms are each neutral, and each the lowest that a few starting spins led to. The other methods start from r²SCAN's electronic states, and only rVV10 has long-range dispersion. Nothing relaxes, so it's more than a desorption energy.", "eV": {"r²SCAN": 5.24, "r²SCAN+rVV10": 5.29, "PBEsol": 5.51, "RPBE": 4.84}, "the_methods": "agree that it costs energy", "spread_eV": 0.67, "spread_%_of_r²SCAN's": 12.8, "moments_in_r²SCAN_μB": {"free F": 1, "the slab that is left": 0.02}}, "trials_in_r²SCAN": [{"kick_eV": 5.567, "outcome": "F comes clear, but would fall back", "after_fs": 74, "steps_calculated": 40, "highest_rise_Å": 3.38, "kinetic_energy_along_the_normal_eV": 0.9, "binding_that_remains_eV": 1.07, "spare_eV": -0.24, "gained_by_changes_of_spin_state_eV": 0.02, "drift_of_the_total_energy_%_of_the_kick": 1.2}, {"kick_eV": 5.873, "outcome": "F leaves", "after_fs": 69, "steps_calculated": 40, "highest_rise_Å": 3.38, "kinetic_energy_along_the_normal_eV": 1.16, "binding_that_remains_eV": 1.01, "spare_eV": 0.12, "gained_by_changes_of_spin_state_eV": 0.03, "drift_of_the_total_energy_%_of_the_kick": 0.5}, {"kick_eV": 7.637, "outcome": "F leaves", "after_fs": 47, "steps_calculated": 36, "highest_rise_Å": 3.22, "kinetic_energy_along_the_normal_eV": 3.16, "binding_that_remains_eV": 1.05, "spare_eV": 2.1, "gained_by_changes_of_spin_state_eV": 0.04, "drift_of_the_total_energy_%_of_the_kick": 0.1}], "the_slowest_flight_that_left": {"about": "In r²SCAN, after the kick of 5.873 eV. The rise, the kinetic energy and the pull are along the normal, for the centre of mass of the kicked atoms with any ligands that hung on them, less any that have broken away. Their moment is that within the PAW spheres, which hold only part of it.", "columns": ["fs", "rise_Å", "kinetic_energy_eV", "the_cell's_potential_energy_eV", "pull_back_eV_per_Å", "moment_μB"], "rows": [[7.15, 0.54, 5.05, 0.82, 2.21, 0.0], [15.15, 1.07, 3.77, 2.06, 2.31, 0.0], [22.84, 1.51, 2.84, 2.88, 1.79, 0.0], [33.65, 2.05, 2.01, 3.62, 1.3, 0.0], [46.44, 2.58, 1.5, 4.13, 0.69, 0.28], [58.4, 3.03, 1.27, 4.43, 0.32, 0.36]], "hardest_pull_eV_per_Å": 2.52, "at_a_rise_of_Å": 0.63, "as_F_comes_clear": {"angle_from_the_normal_deg": 0, "kinetic_energy_of_its_sideways_motion_eV": 0.0, "kinetic_energy_of_the_slab_eV": 0.15, "largest_move_of_an_atom_of_the_slab_Å": 0.45}}, "least_energy_of_a_particle_that_could_give_the_kick": {"about": "By the kinematics of one elastic head-on collision, from the r²SCAN threshold. They hold only for one direct hit from behind the atom, as by an electron that has crossed a thin foil, and aren't thresholds for a plasma's ions.", "an_ion_eV": {"He": 10.0, "Ne": 5.78, "Ar": 6.61, "Kr": 9.58, "Xe": 13.1}, "an_electron_keV": 47.8}, "tests_of_the_method": {"The frozen removal energy in r²SCAN on a Γ-centred 3×3 mesh": {"eV": 5.29, "difference_eV": 0.05, "difference_%": 1.0}}, "structure": {"about": "In Å, with atoms counted from 0.", "cell": [[11.281, 0.0, 0.0], [0.0, 11.281, 0.0], [0.0, 0.0, 23.3]], "symbols": ["Al", "Al", "Al", "Al", "Al", "Al", "Al", "Al", "Al", "Al", "Al", "Al", "Al", "Al", "Al", "Al", "Al", "Al", "Al", "Al", "Al", "Al", "Al", "Al", "Al", "Al", "Al", "Al", "Al", "Al", "Al", "Al", "Al", "Al", "Al", "Al", "Al", "Al", "Al", "Al", "Al", "Al", "Al", "Al", "Al", "Al", "Al", "Al", "Al", "Al", "Al", "Al", "Al", "Al", "Al", "Al", "Al", "Al", "Al", "Al", "Al", "Al", "Al", "Al", "Al", "Al", "Al", "Al", "Al", "Al", "Al", "Al", "Al", "Al", "Al", "Al", "Al", "Al", "Al", "Al", "F"], "positions": [[1.41, 1.41, 2.0], [1.41, 4.23, 2.0], [1.41, 7.051, 2.0], [1.41, 9.871, 2.0], [4.23, 1.41, 2.0], [4.23, 4.23, 2.0], [4.23, 7.051, 2.0], [4.23, 9.871, 2.0], [7.051, 1.41, 2.0], [7.051, 4.23, 2.0], [7.051, 7.051, 2.0], [7.051, 9.871, 2.0], [9.871, 1.41, 2.0], [9.871, 4.23, 2.0], [9.871, 7.051, 2.0], [9.871, 9.871, 2.0], [2.82, 2.82, 3.994], [2.82, 5.64, 3.994], [2.82, 8.461, 3.994], [2.82, 0.0, 3.994], [5.64, 2.82, 3.994], [5.64, 5.64, 3.994], [5.64, 8.461, 3.994], [5.64, 0.0, 3.994], [8.461, 2.82, 3.994], [8.461, 5.64, 3.994], [8.461, 8.461, 3.994], [8.461, 0.0, 3.994], [0.0, 2.82, 3.994], [0.0, 5.64, 3.994], [0.0, 8.461, 3.994], [0.0, 0.0, 3.994], [4.229, 4.232, 6.073], [4.226, 7.051, 6.086], [4.229, 9.87, 6.073], [4.231, 1.41, 6.07], [7.049, 4.23, 6.079], [7.052, 7.051, 6.065], [7.049, 9.871, 6.078], [7.066, 1.41, 6.071], [9.873, 4.23, 6.079], [9.87, 7.051, 6.065], [9.873, 9.871, 6.079], [9.856, 1.41, 6.071], [1.412, 4.232, 6.073], [1.415, 7.051, 6.086], [1.412, 9.87, 6.073], [1.409, 1.41, 6.07], [5.655, 5.64, 8.132], [5.656, 8.462, 8.132], [5.651, 0.007, 8.13], [5.651, 2.814, 8.13], [8.461, 5.64, 8.151], [8.461, 8.461, 8.151], [8.461, 0.004, 8.144], [8.461, 2.817, 8.143], [-0.015, 5.64, 8.132], [-0.015, 8.462, 8.132], [-0.01, 0.006, 8.13], [-0.01, 2.814, 8.131], [2.82, 5.652, 8.168], [2.82, 8.449, 8.168], [2.82, 0.0, 8.121], [2.82, 2.82, 8.121], [7.029, 7.051, 10.207], [7.06, 9.879, 10.172], [7.053, 1.41, 10.174], [7.06, 4.222, 10.172], [9.892, 7.051, 10.207], [9.861, 9.879, 10.172], [9.868, 1.41, 10.174], [9.861, 4.222, 10.172], [1.363, 7.051, 10.209], [1.397, 9.913, 10.134], [1.411, 1.411, 10.17], [1.397, 4.189, 10.135], [4.278, 7.051, 10.209], [4.243, 9.914, 10.134], [4.229, 1.411, 10.17], [4.243, 4.188, 10.134], [2.821, 7.051, 11.374]], "held_atoms": [0, 1, 2, 3, 4, 5, 6, 7, 8, 9, 10, 11, 12, 13, 14, 15, 16, 17, 18, 19, 20, 21, 22, 23, 24, 25, 26, 27, 28, 29, 30, 31], "kicked_atoms": [80], "direction_of_the_kick": [0, 0, 1], "moves_of_over_0.2_Å_by_the_end_of_the_trial_at_5.873_eV": {"Al 72": [0.14, 0.0, 0.42], "Al 76": [-0.14, 0.0, 0.42], "F 80": [0.0, 0.0, 3.38]}}, "notes_on_the_results": {"doubts": ["At 5.567 eV much binding remained where the trajectory stopped, 1.07 eV (19% of the kick). That usually means that the fragment still shares charge with the slab, which r²SCAN exaggerates. Any further loss to the slab is neglected.", "At 5.873 eV much binding remained where the trajectory stopped, 1.01 eV (17% of the kick). That usually means that the fragment still shares charge with the slab, which r²SCAN exaggerates. Any further loss to the slab is neglected."]}, "run_times": ["r²SCAN relaxation in VASP (81 atoms): 884 s on 32 vCPUs (Intel Xeon).", "single point in VASP (r²SCAN), 7 runs (80 to 81 atoms): 119 to 987 s each on 32 vCPUs (AMD EPYC, Intel Xeon).", "single points of a free atom or molecule in VASP, in several spin states (r²SCAN) (1 atoms): 45 s on 16 vCPUs (AMD EPYC).", "a leg of a r²SCAN trajectory in VASP, 5 runs (81 atoms): 2,765 to 7,302 s each on 32 vCPUs (AMD EPYC).", "single points in VASP (r²SCAN, r²SCAN+rVV10, PBEsol, RPBE), 2 runs (80 to 81 atoms): 259 s each on 32 vCPUs (AMD EPYC, Intel Xeon).", "single points of a free atom or molecule in VASP, in several spin states (r²SCAN, r²SCAN+rVV10, PBEsol, RPBE) (1 atoms): 59 s on 16 vCPUs (AMD EPYC).", "r²SCAN single point in VASP, with Bader's charges by critic2 (81 atoms): 209 s on 32 vCPUs (AMD EPYC)."]}